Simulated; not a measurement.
{"formula": "Y8MnIn3", "space_group": "P6_3mc", "property": "electric field gradients and quadrupole couplings", "method": {"name": "r²SCAN", "program": "dft", "known_error": "In our tests on 74 crystals, none a known magnet or with a U, 83 quadrupole couplings lay typically 10% from the measured ones, but small ones can be far off, and in four salts with nearly degenerate d orbitals Fe's Mössbauer splittings were mostly 1.6 to 3 times too large."}, "notes": ["The gradients are for atoms at rest. Vzz is the tensor's principal value of largest size. A coupling is the size of eQVzz/h, for the isotope's tabulated quadrupole moment Q (Stone, IAEA, INDC(NDS)-0833, 2021). A site's number counts its element's sites in the structure's order.", "Spin–orbit coupling is left out, which can move the gradients at and beside In. In our tests it moved some heavy elements' by next to nothing, and Bi's in Bi₂Se₃ by over half.", "The gradients are those of the magnetic state, whose order, uneven filling of the orbitals or slight distortion can give a site a gradient or an asymmetry that the structure's symmetry forbids. Where it makes a site's atoms differ, the largest is given. An NQR line leaves out the hyperfine field of that order, which would split it.", "The remaining notes are on the crystal's structure and ground state.", "r²SCAN can give a metal moments that are too large, or that the real one lacks, and can choose the wrong order."], "caution": "Some of these results are doubtful; see the notes after them.", "structure": {"cell": {"a": 10.604, "c": 6.952}, "sites": [["Y", "2a", 0, 0, 0], ["Y", "2b", "1/3", "2/3", 0.128], ["Y", "6c", 0.1699, 0.8301, 0.7731], ["Y", "6c", 0.4733, 0.5267, 0.4865], ["Mn", "2b", "1/3", "2/3", 0.7047], ["In", "6c", 0.165, 0.835, 0.2448]], "relaxed_in": "r²SCAN", "starting_structure": "a guess, made by putting other elements into another crystal's structure, and relaxing or resizing it with learned potentials"}, "values": {"sites": {"Y1": {"Vzz_1e21_V_per_m2": -4.43, "asymmetry": 0.0}, "Y2": {"Vzz_1e21_V_per_m2": 0.98, "asymmetry": 0.0}, "Y3": {"Vzz_1e21_V_per_m2": -3.13, "asymmetry": 0.86}, "Y4": {"Vzz_1e21_V_per_m2": -3.27, "asymmetry": 0.62}, "Mn": {"Vzz_1e21_V_per_m2": 2.69, "asymmetry": 0.0, "isotope": "55Mn", "quadrupole_coupling_size_MHz": 21.4, "highest_NQR_line_MHz": 6.43}, "In": {"Vzz_1e21_V_per_m2": 3.94, "asymmetry": 0.33, "Vzz_axis": "towards a neighbouring Y", "isotope": "115In", "quadrupole_coupling_size_MHz": 73.6, "highest_NQR_line_MHz": 12.2}}}, "ground_state": {"method": "r²SCAN", "program": "dft", "energy_above_hull_meV_per_atom": 1, "magnetic_order": "ferromagnetic"}, "notes_on_the_results": {"notes": ["By Löwdin's projections, In's p orbital along the axis of Vzz holds 0.90 electrons, and the two across it 0.95 each on average. These counts move charge from anions to cations, so they compare only between sites with like neighbours, and to about 0.03 electron. In our tests an imbalance of under 0.2 electron followed the gradient poorly.", "At Y1, Y2, Y3, Y4 and Mn, a coarser mesh of k-points may change the gradient by up to a quarter, or by 0.04 × 10²¹ V/m² where it is small.", "Where the asymmetry is near 1, Vzz's sign and axis say little."]}, "run_times": {"this_property": ["r²SCAN single point with electric field gradients, 2 runs (24 atoms, spin-polarised): 1.9 min (175 k-points) and 3.4 min (324 k-points) on 16 vCPUs (AMD EPYC).", "r²SCAN single point (24 atoms, 175 k-points, spin-polarised): 2.4 min on 16 vCPUs (AMD EPYC).", "Together these used 2.0 vCPU-hours."]}}